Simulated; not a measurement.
{"material": "amorphous SiO₂/largely crystalline HfO₂ with an oxide layer of 75% Y and 25% Ge", "family": "dipole layers between amorphous silica and largely crystalline hafnia", "design": {"dopant": "Y", "codopant": "Ge", "share": 25}, "added_cations_1e14_per_cm2": {"Ge": 1.81, "Y": 5.44}, "method": "Learned potentials made this structure. NEP89 quenched the two films, and PET-MAD relaxed them, and then, with every mass set to 25 u, melted the middle of the stack at 5000 K, held it at 3200 K for 4.5 ps, cooled it to 1400 K in 9 ps and then to 100 K, and relaxed it. r²SCAN at 500 eV (PAW, Γ point, dipole correction) then relaxed it for up to 12 steps, towards 0.12 eV/Å. Atoms tagged 0 stayed where the potentials put them, and those tagged 2 moved as one body. The undoped stacks' and crystalline oxides' values were calculated beforehand in the DFT code, with the same PAW files. A threshold shift is the vacuum step of a blank, which is the same stack with a layer of HfO₂, less this stack's.", "check_against_measurements": "This method missed its check: for six elements, differences between mean shifts were 0.32 V off, where 0.25 was allowed and predicting no change gives 0.44. That supports a large change's direction, and not its size. The other quantities are unchecked. No measured shift was compared for Ge. Measured with Y alone, in other stacks: −0.14 V for 0.1 nm of its oxide, and −0.22 V for 0.7 nm (Zheng et al., IEEE Transactions on Electron Devices, 2022).", "limits": "There is no silicon channel, gate metal or fixed charge, and the layer was put at the interface by hand. The potentials have no explicit long-range electrostatics. PET-MAD's energies favour large dipoles more than r²SCAN's do, so it probably exaggerates differences between layers. The slab's free faces can set its gap. The melt's height is fixed by an assumed volume for each oxide, which the added thickness mostly repeats.", "note": "This is one small glass. Its step scatters from glass to glass by 0.6 to 1.2 V, depending on the layer, so only the mean of many is a prediction. A state's shares are as the DFT code divides it among the atoms, and another division would give other shares.", "zero_of_the_shifts": "The blank only adds HfO₂ to HfO₂, which should shift nothing, yet its vacuum step lies 0.26 ± 0.05 V from that of the stack with no layer, for an unknown cause. So the zero of these shifts is unsure by about that much, and those from the blank were mostly more negative than the measured ones.", "threshold_shift_of_all_cells_V": {"mean": -0.322, "standard_error": 0.075, "cells": 128, "mean_from_the_stack_with_no_layer": -0.057}, "r2SCAN": {"vacuum_step_hafnia_less_silica_eV": -2.304, "slab_gap_eV": 3.41, "highest_filled_state_shares": {"Si": 0.03, "O": 0.95, "Hf": 0.0, "Y": 0.03, "Ge": 0.0}, "lowest_empty_state_shares": {"Si": 0.01, "O": 0.54, "Hf": 0.37, "Y": 0.06, "Ge": 0.02}, "threshold_shift_V": 0.688, "largest_force_left_eV_per_angstrom": 0.115, "dopants": {"Ge": {"effective_coordination_number": 3.89, "oxygen_bond_angstrom": 1.753, "share_of_its_oxygens_on_Si": 0.29, "share_of_its_oxygens_on_Hf": 0.57}, "Y": {"effective_coordination_number": 5.27, "oxygen_bond_angstrom": 2.241, "share_of_its_oxygens_on_Si": 0.3, "share_of_its_oxygens_on_Hf": 0.67}}, "Si_O_Si_bridges": 42, "oxygens_on_one_Si": 12, "O_O_bonds": 0}, "structure_from_the_learned_potentials": {"cell_angstrom": [10.5, 10.5, 29.0], "elements": "Si O Si O O O O O O Si O O O O Si Si O Si O Si O O O O Si O Si Si O O Si O O Si Si Si O O O Si O Si O O O Si Si Si Si O O O O O O O O O O O Si Si O O Si O O Si O O O O Hf O O O O O O O O O O O Hf Hf Hf O Hf O O O O O Hf Hf O O Hf O Hf O O O Hf O O O O Hf Hf O O Hf O O O O Hf Hf O O Hf Hf O O Hf O O Hf O O O Hf Hf O O O Hf O Hf O Hf O O O O Y Y O O O O Y O Y O O Ge Y O Ge O Y O", "tags": "111010101100101011100001100001100000100110101101111001101110001000011100111121222112111212221112212122221211222122212111211211122111122112212222111111111111111111111", "positions_angstrom": [[6.442, 9.745, 10.772], [10.395, 0.886, 10.129], [2.626, 8.618, 11.499], [9.895, 1.526, 6.046], [6.262, 3.078, 12.064], [2.95, 8.216, 5.324], [3.931, 8.037, 12.223], [3.954, 6.67, 8.749], [8.373, 1.593, 11.726], [9.763, 0.749, 11.636], [7.539, 0.433, 5.278], [5.524, 9.154, 5.249], [1.444, 7.481, 11.591], [8.316, 4.594, 7.69], [7.449, 8.094, 13.139], [4.426, 3.384, 8.572], [4.846, 4.906, 14.598], [7.268, 4.242, 8.886], [1.95, 2.416, 10.277], [0.412, 2.685, 6.589], [1.203, 8.597, 7.235], [1.874, 0.763, 8.214], [1.94, 2.366, 6.173], [7.511, 5.314, 10.095], [8.412, 5.736, 11.38], [10.326, 4.081, 6.024], [7.068, 9.426, 5.719], [8.041, 10.284, 8.319], [0.317, 2.795, 8.218], [5.502, 8.73, 9.916], [4.891, 3.801, 11.618], [9.375, 7.399, 7.27], [2.1, 6.208, 6.818], [9.219, 7.242, 5.652], [4.06, 9.236, 5.979], [2.875, 1.327, 7.024], [0.253, 1.417, 12.768], [3.12, 4.274, 8.244], [8.546, 5.795, 5.327], [7.01, 2.051, 11.047], [6.781, 9.358, 12.313], [1.636, 7.568, 6.046], [7.894, 7.155, 11.898], [5.764, 4.244, 8.219], [7.377, 2.825, 9.676], [4.004, 3.615, 14.344], [8.265, 1.59, 6.155], [4.199, 8.278, 9.022], [0.585, 6.826, 10.391], [4.504, 3.177, 10.188], [7.779, 9.945, 9.854], [0.289, 7.352, 5.119], [3.415, 0.221, 5.98], [9.966, 5.821, 10.966], [2.94, 8.829, 9.893], [9.588, 9.929, 7.983], [8.292, 4.695, 12.645], [5.938, 0.806, 10.85], [9.554, 9.779, 12.217], [7.849, 1.303, 7.733], [10.303, 8.498, 8.033], [2.657, 5.803, 8.293], [1.496, 5.949, 9.392], [7.112, 9.356, 7.351], [8.732, 4.411, 6.146], [4.313, 8.902, 7.53], [8.168, 8.371, 5.118], [0.984, 1.711, 9.228], [2.24, 9.993, 12.21], [10.418, 8.036, 9.56], [4.19, 2.051, 7.669], [7.878, 3.098, 5.653], [0.63, 9.899, 18.13], [7.695, 0.738, 20.309], [4.572, 8.28, 19.339], [9.686, 3.496, 17.72], [0.725, 4.228, 23.881], [2.544, 3.471, 17.811], [4.226, 4.229, 23.881], [0.726, 9.478, 23.882], [9.478, 1.819, 21.872], [4.155, 0.59, 20.154], [2.379, 3.742, 14.791], [7.726, 9.476, 23.881], [4.1, 10.024, 18.34], [4.123, 4.714, 18.582], [6.122, 7.016, 19.721], [4.228, 9.477, 23.881], [2.407, 7.406, 19.672], [5.977, 9.794, 22.062], [5.975, 1.821, 21.872], [9.478, 9.794, 22.061], [4.346, 3.097, 19.665], [7.746, 5.832, 20.296], [4.552, 6.584, 13.367], [2.476, 8.327, 23.452], [4.223, 7.037, 23.819], [0.663, 1.019, 15.724], [9.477, 3.077, 23.454], [7.374, 3.213, 19.202], [4.227, 5.662, 22.351], [7.729, 4.228, 23.882], [7.729, 7.036, 23.822], [4.228, 1.787, 23.828], [9.28, 7.176, 19.767], [2.476, 4.546, 22.063], [5.962, 5.508, 18.123], [4.128, 0.01, 16.38], [9.477, 4.541, 22.059], [5.977, 3.077, 23.455], [9.477, 8.326, 23.453], [9.359, 6.031, 18.069], [0.727, 7.035, 23.826], [4.228, 0.415, 22.356], [2.471, 7.073, 21.868], [2.681, 6.518, 14.264], [0.727, 1.786, 23.827], [8.203, 5.298, 15.627], [9.357, 1.9, 16.25], [0.772, 4.773, 18.353], [2.478, 1.824, 21.873], [0.859, 3.331, 19.798], [7.786, 4.415, 17.596], [2.477, 3.079, 23.456], [0.848, 5.56, 16.406], [0.823, 0.671, 20.196], [2.386, 2.038, 19.786], [5.978, 4.545, 22.063], [5.978, 7.07, 21.87], [6.091, 1.772, 19.766], [0.716, 5.988, 20.088], [4.213, 5.874, 20.22], [0.349, 8.452, 19.512], [7.728, 0.412, 22.354], [0.726, 5.664, 22.352], [2.555, 5.982, 18.308], [9.633, 0.758, 17.976], [7.727, 1.786, 23.824], [0.728, 0.414, 22.355], [6.206, 7.446, 13.961], [7.729, 5.661, 22.352], [9.48, 7.07, 21.87], [5.977, 8.327, 23.452], [2.478, 9.798, 22.064], [4.499, 2.314, 15.145], [4.842, 5.375, 11.802], [8.27, 0.528, 15.294], [2.598, 1.75, 16.25], [10.043, 10.037, 14.276], [9.711, 3.133, 14.71], [8.642, 8.238, 14.261], [5.888, 0.658, 18.112], [2.431, 8.802, 18.232], [9.609, 7.034, 15.967], [3.805, 3.183, 12.747], [2.255, 1.572, 12.105], [10.475, 5.743, 14.045], [7.373, 2.787, 16.528], [9.05, 4.607, 14.197], [6.152, 1.001, 15.965], [7.647, 8.156, 19.196], [1.56, 5.37, 14.827], [2.34, 0.785, 18.174], [9.425, 2.062, 19.692], [0.011, 8.9, 16.495]]}, "structure_after_r2SCAN": {"cell_angstrom": [10.5, 10.5, 29.0], "elements": "Si O Si O O O O O O Si O O O O Si Si O Si O Si O O O O Si O Si Si O O Si O O Si Si Si O O O Si O Si O O O Si Si Si Si O O O O O O O O O O O Si Si O O Si O O Si O O O O Hf O O O O O O O O O O O Hf Hf Hf O Hf O O O O O Hf Hf O O Hf O Hf O O O Hf O O O O Hf Hf O O Hf O O O O Hf Hf O O Hf Hf O O Hf O O Hf O O O Hf Hf O O O Hf O Hf O Hf O O O O Y Y O O O O Y O Y O O Ge Y O Ge O Y O", "tags": "111010101100101011100001100001100000100110101101111001101110001000011100111121222112111212221112212122221211222122212111211211122111122112212222111111111111111111111", "positions_angstrom": [[6.424, 9.722, 10.748], [10.368, 0.875, 10.1], [2.62, 8.625, 11.494], [9.895, 1.526, 6.046], [6.228, 3.028, 12.06], [2.95, 8.216, 5.324], [3.912, 8.022, 12.23], [3.954, 6.67, 8.749], [8.312, 1.51, 11.698], [9.7, 0.67, 11.575], [7.539, 0.433, 5.278], [5.524, 9.154, 5.249], [1.434, 7.493, 11.591], [8.316, 4.594, 7.69], [7.383, 8.052, 13.117], [4.426, 3.384, 8.572], [4.798, 4.864, 14.595], [7.263, 4.238, 8.87], [1.916, 2.397, 10.302], [0.412, 2.685, 6.589], [1.203, 8.597, 7.235], [1.874, 0.763, 8.214], [1.94, 2.366, 6.173], [7.496, 5.322, 10.058], [8.395, 5.713, 11.339], [10.326, 4.081, 6.024], [7.068, 9.426, 5.719], [8.041, 10.284, 8.319], [0.317, 2.795, 8.218], [5.504, 8.688, 9.908], [4.878, 3.782, 11.602], [9.375, 7.399, 7.27], [2.1, 6.208, 6.818], [9.219, 7.242, 5.652], [4.06, 9.236, 5.979], [2.875, 1.327, 7.024], [0.154, 1.32, 12.749], [3.12, 4.274, 8.244], [8.546, 5.795, 5.327], [6.969, 2.02, 11.017], [6.747, 9.33, 12.294], [1.636, 7.568, 6.046], [7.812, 7.086, 11.902], [5.764, 4.244, 8.219], [7.364, 2.826, 9.677], [3.964, 3.576, 14.304], [8.265, 1.59, 6.155], [4.198, 8.272, 9.014], [0.582, 6.834, 10.386], [4.491, 3.162, 10.179], [7.771, 9.93, 9.849], [0.289, 7.352, 5.119], [3.415, 0.221, 5.98], [9.951, 5.84, 10.956], [2.948, 8.836, 9.894], [9.588, 9.929, 7.983], [8.283, 4.609, 12.552], [5.899, 0.777, 10.808], [9.517, 9.683, 12.116], [7.849, 1.303, 7.733], [10.303, 8.498, 8.033], [2.657, 5.803, 8.293], [1.503, 5.951, 9.404], [7.112, 9.356, 7.351], [8.732, 4.411, 6.146], [4.313, 8.902, 7.53], [8.168, 8.371, 5.118], [0.972, 1.702, 9.221], [2.238, 10.001, 12.218], [10.423, 8.046, 9.56], [4.19, 2.051, 7.669], [7.878, 3.098, 5.653], [0.574, 9.806, 18.026], [7.6, 0.632, 20.178], [4.512, 8.179, 19.199], [9.596, 3.391, 17.619], [0.635, 4.129, 23.75], [2.458, 3.357, 17.7], [4.136, 4.129, 23.75], [0.636, 9.378, 23.75], [9.388, 1.72, 21.741], [4.077, 0.483, 20.026], [2.324, 3.67, 14.706], [7.636, 9.377, 23.75], [4.033, 9.917, 18.2], [4.041, 4.611, 18.451], [6.04, 6.902, 19.58], [4.138, 9.377, 23.75], [2.326, 7.292, 19.547], [5.887, 9.695, 21.93], [5.885, 1.722, 21.741], [9.388, 9.694, 21.93], [4.257, 3.009, 19.556], [7.665, 5.733, 20.17], [4.51, 6.558, 13.357], [2.386, 8.227, 23.321], [4.133, 6.937, 23.688], [0.615, 0.929, 15.621], [9.387, 2.978, 23.323], [7.286, 3.1, 19.059], [4.137, 5.562, 22.22], [7.639, 4.128, 23.751], [7.639, 6.936, 23.691], [4.138, 1.688, 23.697], [9.193, 7.079, 19.637], [2.386, 4.446, 21.932], [5.882, 5.402, 18.003], [4.066, -0.111, 16.24], [9.387, 4.442, 21.928], [5.887, 2.977, 23.324], [9.387, 8.226, 23.322], [9.28, 5.925, 17.954], [0.637, 6.936, 23.694], [4.138, 0.315, 22.225], [2.381, 6.973, 21.737], [2.643, 6.462, 14.251], [0.637, 1.687, 23.696], [8.149, 5.205, 15.518], [9.305, 1.804, 16.126], [0.686, 4.665, 18.24], [2.388, 1.725, 21.742], [0.78, 3.224, 19.678], [7.709, 4.312, 17.459], [2.387, 2.979, 23.325], [0.772, 5.463, 16.316], [0.746, 0.569, 20.063], [2.31, 1.939, 19.654], [5.888, 4.445, 21.932], [5.888, 6.97, 21.738], [6.004, 1.671, 19.635], [0.63, 5.888, 19.97], [4.127, 5.774, 20.088], [0.26, 8.35, 19.389], [7.638, 0.312, 22.223], [0.636, 5.564, 22.221], [2.475, 5.88, 18.19], [9.575, 0.665, 17.854], [7.637, 1.686, 23.692], [0.638, 0.315, 22.224], [6.142, 7.447, 13.981], [7.639, 5.562, 22.221], [9.39, 6.97, 21.739], [5.887, 8.227, 23.32], [2.388, 9.698, 21.933], [4.452, 2.257, 15.076], [4.853, 5.355, 11.804], [8.236, 0.437, 15.176], [2.552, 1.63, 16.128], [10.047, 9.93, 14.166], [9.717, 3.085, 14.638], [8.592, 8.18, 14.218], [5.794, 0.596, 17.966], [2.36, 8.696, 18.129], [9.542, 6.96, 15.879], [3.773, 3.175, 12.705], [2.155, 1.591, 12.15], [10.433, 5.687, 13.954], [7.312, 2.682, 16.396], [9.025, 4.535, 14.104], [6.106, 0.891, 15.812], [7.559, 8.042, 19.049], [1.504, 5.301, 14.747], [2.289, 0.679, 18.046], [9.332, 1.959, 19.56], [-0.029, 8.806, 16.391]]}, "run_times": ["melt and quench of 2 cells with the learned potential PET-MAD, 64 runs (165 atoms): 2,286 to 6,324 s each on 4 vCPUs (AMD EPYC, Intel Xeon).", "r²SCAN relaxation, 128 runs (165 atoms): 93 to 1,275 s each on 16 vCPUs (AMD EPYC, Intel Xeon).", "HSE06 single point, 4 runs (165 atoms): 415 to 929 s each on 16 vCPUs (AMD EPYC, Intel Xeon)."]}